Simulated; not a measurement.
{"material": "amorphous Co₇₃Zr₂₀Cr₇", "nominal_atomic_percent": {"Co": 73.0, "Cr": 7.0, "Zr": 20.0}, "how_its_cells_were_made": "The learned potential PET-OMat-S 1.0 cooled 4 melts of about 100 atoms (starting temperature 1700 to 1900 K) at 13 to 15 K/ps, with its pressure corrected to DFT's, to 45% of their starting temperature, and then to 300 K in a few ps. VASP, in r²SCAN at one k-point, with collinear spin from a ferromagnetic start, then relaxed each glass's atoms and volume at 0 K. So fast a quench leaves more disorder than a real glass has, and the composition may really crystallise or unmix.", "cell": "Number 1 of 4. One cell's values scatter about the glass's.", "atoms_in_the_cell": {"Co": 72, "Cr": 7, "Zr": 20}, "structure": {"method": "A learned potential's quench, relaxed in r²SCAN by VASP.", "cubic_cell_side_angstrom": 10.974, "positions_angstrom": {"Co": [[1.56, 3.49, 0.83], [7.08, 0.08, 1.02], [7.94, 3.86, 2.12], [7.61, 5.05, 4.21], [9.98, 8.17, 2.55], [3.76, 5.67, 4.94], [8.06, 9.8, 4.87], [8.75, 1.6, 1.6], [9.54, 9.21, 9.24], [6.53, 3.71, 8.04], [8.16, 8.75, 0.19], [1.47, 0.85, 8.71], [10.53, 9.0, 4.67], [3.32, 8.58, 8.15], [6.08, 6.56, 4.74], [4.39, 7.11, 3.15], [2.18, 7.18, 9.65], [3.63, 9.31, 3.19], [3.97, 10.43, 0.65], [7.68, 8.08, 8.54], [8.61, 0.29, 10.03], [2.67, 5.02, 2.65], [3.96, 3.96, 0.77], [2.18, 0.98, 10.95], [10.92, 7.03, 5.85], [1.59, 9.97, 4.85], [2.2, 9.53, 10.19], [6.73, 8.36, 6.18], [0.16, 3.02, 5.41], [10.22, 3.67, 1.58], [10.37, 7.07, 8.18], [4.31, 8.32, 10.26], [6.11, 2.15, 1.84], [8.53, 3.45, 6.2], [7.81, 10.44, 7.59], [7.9, 9.38, 2.5], [6.25, 4.68, 0.52], [0.25, 5.72, 1.64], [10.47, 2.6, 7.67], [0.28, 1.47, 1.77], [3.46, 0.33, 4.52], [1.58, 3.45, 7.44], [9.75, 2.39, 3.61], [10.7, 4.92, 6.89], [8.5, 7.52, 4.44], [10.21, 0.23, 8.18], [5.31, 1.88, 4.16], [2.43, 3.36, 9.65], [5.66, 8.78, 1.37], [5.4, 9.74, 7.46], [4.7, 6.35, 1.09], [7.0, 5.5, 9.35], [8.85, 4.63, 0.0], [0.24, 10.58, 10.3], [4.21, 3.81, 7.61], [1.05, 3.45, 3.22], [1.21, 1.05, 6.38], [1.0, 1.18, 4.06], [6.37, 7.27, 10.62], [6.14, 8.61, 3.72], [7.49, 2.71, 4.15], [5.7, 10.44, 5.1], [5.17, 5.86, 6.9], [2.24, 5.75, 0.45], [9.68, 10.34, 0.95], [3.27, 1.83, 7.81], [1.51, 5.05, 4.97], [3.78, 10.75, 9.05], [8.93, 4.14, 8.6], [8.25, 1.77, 8.12], [7.46, 0.61, 3.5], [3.29, 10.76, 6.75]], "Cr": [[5.92, 4.02, 5.69], [9.22, 8.72, 6.7], [5.48, 7.46, 8.23], [2.93, 8.03, 1.15], [8.91, 6.67, 10.06], [5.31, 10.92, 2.67], [9.87, 10.84, 3.24]], "Zr": [[4.53, 1.93, 10.28], [7.72, 6.65, 1.93], [7.42, 2.65, 10.43], [9.32, 0.84, 5.82], [3.15, 2.94, 5.27], [1.44, 10.14, 2.0], [9.99, 5.18, 4.07], [4.32, 5.44, 9.63], [0.35, 5.05, 9.67], [5.8, 1.43, 6.92], [0.09, 7.89, 0.18], [6.25, 10.09, 9.82], [10.53, 2.14, 10.29], [2.3, 6.07, 7.25], [0.95, 9.29, 7.43], [3.17, 1.89, 2.27], [5.29, 4.41, 3.05], [1.54, 7.32, 3.53], [8.07, 6.04, 6.83], [3.94, 8.33, 5.64]]}}, "density": {"method": "The volume that VASP's r²SCAN gave after the learned potential's quench.", "known_error": "Against 31 measured amorphous metals it was 3% high on average, and its root-mean-square error in a change was 9%.", "g_per_cm3": 8.08}}